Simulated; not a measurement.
{"formula": "Ba3CaSb2O9", "space_group": "C2/c", "property": "surface energy and band edges", "of": {"face": "(0 0 1)", "termination": "half a plane of Ca, with O at 1.06 Å beneath it as cut"}, "method": {"name": "r²SCAN on a slab, with HSE06 for the band edges that are marked so", "program": "dft", "known_error": "In our tests on ten faces, ionisation energies were on average 0.4 eV off in HSE06 and 0.8 in r²SCAN, and up to 1.1 and 1.7 too low (MgO), and seven faces' affinities 0.3 and 0.4 eV off on average, and up to 0.9 and 1.2; the surface energy is untested."}, "notes": ["The band edges are the crystal's own, and leave out the face's states in the gap.", "The cut leaves half of one plane on each side, and a face that ends in a whole plane can have very different values.", "The slab is bare and stoichiometric. A learned potential (PET-OMat) chose its cut and starting positions, from which r²SCAN relaxed it, with its middle held. A reconstruction may have been missed.", "The values leave out spin–orbit coupling.", "The remaining notes are on the crystal's structure and ground state.", "The gap in r²SCAN is typically 20 to 30% too narrow, by our tests."], "caution": "Some of these results are doubtful; see the notes after them.", "structure": {"cell": {"a": 6.023, "b": 10.402, "c": 14.898, "beta": 92.04}, "sites": [["Ba", "4e", 0, 0.0066, 0.25], ["Ba", "8f", 0.0094, 0.3331, 0.5917], ["Ca", "4a", 0, 0, 0], ["Sb", "8f", 0.0201, 0.3339, 0.1544], ["O", "4e", 0, 0.4803, 0.25], ["O", "8f", 0.0448, 0.1729, 0.0914], ["O", "8f", 0.1939, 0.4111, 0.4285], ["O", "8f", 0.2165, 0.2624, 0.2632], ["O", "8f", 0.2217, 0.0888, 0.8964]], "relaxed_in": "r²SCAN", "starting_structure": "a measured one from the Crystallography Open Database", "slab": {"atoms": 120, "thickness_A": 29.8, "surface_cell": {"a": 6.01, "b": 10.42, "gamma": 90.1}}}, "values": {"surface_energy_J_per_m2": 1.09, "ionisation_energy_eV": 4.29, "electron_affinity_eV": 0.04, "ionisation_energy_hse06_eV": 5.02, "electron_affinity_hse06_eV": -0.24, "gap_at_face_eV": 3.2, "filled_surface_states_above_valence_top_eV": 0.21, "empty_surface_states_below_conduction_bottom_eV": 0.83, "tensile_surface_stress_averaged_over_directions_N_per_m": -0.2, "outer_atoms_move_out_from_slab_middle_A": {"Ca": -0.26}}, "ground_state": {"method": "r²SCAN", "program": "dft", "energy_above_hull_meV_per_atom": 0, "magnetic_order": "none"}, "notes_on_the_results": {"notes": ["The lowest of the face's empty states lies only 0.88 eV under the vacuum level, and so may reach well outside the face.", "The cut breaks 12.8 Ba–O (2.83 to 3.20 Å) and 9.6 Ca–O (2.27 to 2.29 Å) bonds per nm², besides 6.4 Ba–O (3.43 Å) contacts, for the two new faces together.", "Another cut of this face gives 1.12 J/m²."]}, "run_times": {"this_property": ["The learned potential PET-OMat, first guess at the structure, which DFT may not use (30 atoms): 9 s on 4 vCPUs (Intel Xeon).", "The learned potential PET-OMat, screening and relaxations of candidate slabs, 3 runs (at most 128 atoms): from 2.5 min (1 face) to 10 min (14 faces) on 16 vCPUs (Intel Xeon), summing to 16 min.", "r²SCAN relaxation in a fixed cell, 10 runs (cell with vacuum): from 22 s (60 atoms, 6 k-points, 7 steps) to 4.1 min (180 atoms, 4 k-points, 8 steps) on 16 vCPUs, summing to 19 min.", "r²SCAN single point, 17 runs: from 8 s (30 atoms, 40 k-points) to 3.3 min (180 atoms, 4 k-points, cell with vacuum) on 16 vCPUs, summing to 17 min.", "r²SCAN single point, 2 runs: 29 s (30 atoms, 32 k-points) and 51 s (60 atoms, 2 k-points, cell with vacuum) on 4 vCPUs (Intel Xeon).", "r²SCAN single point with band energies, 5 runs (cell with vacuum): from 1.8 min (90 atoms, 8 k-points, bands at 17 k-points) to 8.4 min (180 atoms, 4 k-points, bands at 12 k-points) on 16 vCPUs, summing to 21 min.", "r²SCAN single point with band energies, 2 runs (30 atoms, bands at 1 k-point): 13 s (12 k-points) and 28 s (24 k-points) on 4 vCPUs (Intel Xeon).", "HSE06 single point with band energies (30 atoms, 12 k-points, bands at 2 k-points): 34 s on 16 vCPUs (AMD EPYC).", "HSE06 single point, 5 runs (cell with vacuum): from 47 s (60 atoms, 2 k-points) to 6.6 min (120 atoms, 2 k-points) on 16 vCPUs, summing to 14 min.", "Together these used 24 vCPU-hours.", "These runs were for 5 cuts of its faces together."]}}